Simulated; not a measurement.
{"material": "amorphous Hf₀.₆Nb₀.₄O₁.₆N₀.₄ on GaN", "family": "amorphous insulators on GaN and silicon carbide", "design": {"channel": "GaN", "host": "Hf", "guest": "Nb", "share": 0.4, "nitrogen": 0.2}, "what": "one periodic stack of amorphous Hf₀.₆Nb₀.₄O₁.₆N₀.₄ and GaN(0001), with two interfaces", "formula": "Ga120Hf21Nb14H18N136O62", "method": "Quenched from the melt with the learned potential PET-MAD, and partly relaxed in r²SCAN with the channel's inner planes held. The barriers use this stack's line-up, HSE06 edges for the channel, and dielectric-dependent PBE0 edges for the vibrating glass. The channel is two mirrored halves, whose backs are capped with hydrogen and face each other across a gap.", "check_against_measurements": {"summary": "Barriers for holes were compared with 18 photoemission values from three groups, mostly of simple oxides on GaN. A change of insulator within one group's values was 0.63 eV off, against 1.03 eV for predicting no change, but among the metal oxides alone it was hardly better than predicting no change. Barriers for electrons failed the same check (1.6 eV off, no better than no change), and oxynitrides, the interface's own dipole and the other properties are unchecked.", "properties": {"barrier for holes": {"bar": "missed, with an error in a change of 0.63 eV, where 0.5 was allowed and predicting no change gives 1.03", "least_change_taken_as_resolved": "0.65 eV"}}, "failed": {"barrier for electrons": "an error in a change of 1.63 eV, against a bar of 0.50 and 1.60 for predicting no change"}}, "known_limit": "Against 12 measured cases on GaN and SiC, ten of this method's conduction edges were within about 0.8 eV, as often high as low. MgO's was about 3 eV too low, and that of an oxide of Al and Ti 1.5 eV too high. So a change in the barrier for electrons between insulators was no better than predicting none.", "caveats": ["By our own rule, a cell is partly crystallised if its cations' strongest Bragg peak is over half a perfect crystal's. Glassy ones have 0.15 to 0.4 of it, and some lie between.", "The hybrid's gaps of these glasses can miss those of real films by about 2 eV either way. Silica's is 9.9 eV against a measured 8.9 (Afanas'ev and Stesmans, 2000), and MgO's barriers on GaN are 2.3 eV for holes and 0.1 for electrons, against a measured 1.2 and 2.8 (Supardan and colleagues, 2019)."], "against_photoemission": "This very pair wasn't compared. In the check's HfO₂ on GaN, the barrier for holes is 0.31 eV above the median of 2 series of measurements (whose values span 1.3 eV). Nitrogen moves the valence edge, and this design may miss by another amount.", "quench_ps": 13.8, "partly_crystallised": false, "strongest_bragg_peak_of_the_cations": 0.26, "barriers_ev": {"electrons": 0.61, "holes": 0.124}, "r2scan_gap_at_one_k_point_ev": 1.871, "largest_force_left_ev_angstrom": 0.105, "structure_from_learned_potential": {"lattice_angstrom": [[9.567, 5.524, 0.0], [-9.567, 5.524, 0.0], [0.0, 0.0, 46.731]], "sites_fractional": [["Ga", 0.0014, 0.5054, 0.5993], ["Ga", 0.1647, 0.8339, 0.6011], ["Ga", 0.0012, 0.9972, 0.5996], ["Ga", 0.1633, 0.3347, 0.5995], ["Ga", 0.3321, 0.6674, 0.6009], ["Ga", 0.3381, 0.1684, 0.6028], ["Ga", 0.4961, 0.4987, 0.6001], ["Ga", 0.6677, 0.8339, 0.6], ["Ga", 0.5005, 0.0023, 0.6003], ["Ga", 0.6715, 0.3352, 0.5989], ["Ga", 0.8306, 0.6647, 0.6017], ["Ga", 0.8333, 0.1684, 0.5982], ["N", 0.1695, 0.6709, 0.5862], ["N", 0.3321, 0.9999, 0.5874], ["N", 0.1691, 0.1679, 0.5884], ["N", 0.3307, 0.5005, 0.5862], ["N", 0.5003, 0.8339, 0.5872], ["N", 0.5017, 0.335, 0.5868], ["N", 0.665, 0.6661, 0.5872], ["N", 0.8348, 0.0003, 0.5865], ["N", 0.6663, 0.165, 0.5855], ["N", 0.8347, 0.504, 0.5861], ["N", 0.9971, 0.8302, 0.5863], ["N", 0.9991, 0.3358, 0.5857], ["Ga", 0.1674, 0.6677, 0.5448], ["Ga", 0.3329, 0.9999, 0.5454], ["Ga", 0.1677, 0.1669, 0.5455], ["Ga", 0.3331, 0.5005, 0.5447], ["Ga", 0.4998, 0.8333, 0.5451], ["Ga", 0.4998, 0.3332, 0.5451], ["Ga", 0.6668, 0.6665, 0.5451], ["Ga", 0.8335, 0.9997, 0.5446], ["Ga", 0.6663, 0.1661, 0.5442], ["Ga", 0.8337, 0.501, 0.5446], ["Ga", 0.9996, 0.8322, 0.5449], ["Ga", 0.0002, 0.334, 0.5443], ["N", 0.0, 0.5, 0.5311], ["N", 0.1667, 0.8333, 0.5311], ["N", 0.0, 0.0, 0.5311], ["N", 0.1667, 0.3333, 0.5311], ["N", 0.3333, 0.6667, 0.5311], ["N", 0.3333, 0.1667, 0.5311], ["N", 0.5, 0.5, 0.5311], ["N", 0.6667, 0.8333, 0.5311], ["N", 0.5, 0.0, 0.5311], ["N", 0.6667, 0.3333, 0.5311], ["N", 0.8333, 0.6667, 0.5311], ["N", 0.8333, 0.1667, 0.5311], ["Ga", 0.0, 0.5, 0.4893], ["Ga", 0.1667, 0.8333, 0.4893], ["Ga", 0.0, 0.0, 0.4893], ["Ga", 0.1667, 0.3333, 0.4893], ["Ga", 0.3333, 0.6667, 0.4893], ["Ga", 0.3333, 0.1667, 0.4893], ["Ga", 0.5, 0.5, 0.4893], ["Ga", 0.6667, 0.8333, 0.4893], ["Ga", 0.5, 0.0, 0.4893], ["Ga", 0.6667, 0.3333, 0.4893], ["Ga", 0.8333, 0.6667, 0.4893], ["Ga", 0.8333, 0.1667, 0.4893], ["N", 0.1667, 0.6667, 0.4756], ["N", 0.3333, 1.0, 0.4756], ["N", 0.1667, 0.1667, 0.4756], ["N", 0.3333, 0.5, 0.4756], ["N", 0.5, 0.8333, 0.4756], ["N", 0.5, 0.3333, 0.4756], ["N", 0.6667, 0.6667, 0.4756], ["N", 0.8333, 1.0, 0.4756], ["N", 0.6667, 0.1667, 0.4756], ["N", 0.8333, 0.5, 0.4756], ["N", 0.0, 0.8333, 0.4756], ["N", 1.0, 0.3333, 0.4756], ["Ga", 0.1667, 0.6667, 0.4337], ["Ga", 0.3333, 1.0, 0.4337], ["Ga", 0.1667, 0.1667, 0.4337], ["Ga", 0.3333, 0.5, 0.4337], ["Ga", 0.5, 0.8333, 0.4337], ["Ga", 0.5, 0.3333, 0.4337], ["Ga", 0.6667, 0.6667, 0.4337], ["Ga", 0.8333, 1.0, 0.4337], ["Ga", 0.6667, 0.1667, 0.4337], ["Ga", 0.8333, 0.5, 0.4337], ["Ga", 0.0, 0.8333, 0.4337], ["Ga", 1.0, 0.3333, 0.4337], ["N", 0.0, 0.5, 0.42], ["N", 0.1667, 0.8333, 0.42], ["N", 0.0, 0.0, 0.42], ["N", 0.1667, 0.3333, 0.42], ["N", 0.3333, 0.6667, 0.42], ["N", 0.3333, 0.1667, 0.42], ["N", 0.5, 0.5, 0.42], ["N", 0.6667, 0.8333, 0.42], ["N", 0.5, 0.0, 0.42], ["N", 0.6667, 0.3333, 0.42], ["N", 0.8333, 0.6667, 0.42], ["N", 0.8333, 0.1667, 0.42], ["Ga", 0.0, 0.5, 0.3781], ["Ga", 0.1667, 0.8333, 0.3781], ["Ga", 0.0, 0.0, 0.3781], ["Ga", 0.1667, 0.3333, 0.3781], ["Ga", 0.3333, 0.6667, 0.3781], ["Ga", 0.3333, 0.1667, 0.3781], ["Ga", 0.5, 0.5, 0.3781], ["Ga", 0.6667, 0.8333, 0.3781], ["Ga", 0.5, 0.0, 0.3781], ["Ga", 0.6667, 0.3333, 0.3781], ["Ga", 0.8333, 0.6667, 0.3781], ["Ga", 0.8333, 0.1667, 0.3781], ["N", 0.1667, 0.6667, 0.3644], ["N", 0.3333, 1.0, 0.3644], ["N", 0.1667, 0.1667, 0.3644], ["N", 0.3333, 0.5, 0.3644], ["N", 0.5, 0.8333, 0.3644], ["N", 0.5, 0.3333, 0.3644], ["N", 0.6667, 0.6667, 0.3644], ["N", 0.8333, 1.0, 0.3644], ["N", 0.6667, 0.1667, 0.3644], ["N", 0.8333, 0.5, 0.3644], ["N", 0.0, 0.8333, 0.3644], ["N", 1.0, 0.3333, 0.3644], ["H", 0.3333, 1.0, 0.3426], ["H", 0.1667, 0.1667, 0.3426], ["H", 0.3333, 0.5, 0.3426], ["H", 0.5, 0.8333, 0.3426], ["H", 0.6667, 0.6667, 0.3426], ["H", 0.6667, 0.1667, 0.3426], ["H", 0.8333, 0.5, 0.3426], ["H", 0.0, 0.8333, 0.3426], ["H", 1.0, 0.3333, 0.3426], ["Ga", 0.9984, 0.4993, 0.0029], ["Ga", 0.1674, 0.8347, 0.0015], ["Ga", 0.0003, 0.0037, 0.0007], ["Ga", 0.1689, 0.3373, 0.9997], ["Ga", 0.3304, 0.6676, 0.0019], ["Ga", 0.333, 0.1665, 0.0015], ["Ga", 0.4996, 0.5012, 0.0008], ["Ga", 0.6707, 0.8349, 0.9997], ["Ga", 0.5068, 0.9983, 0.9959], ["Ga", 0.6637, 0.336, 0.9994], ["Ga", 0.8344, 0.6666, 1.0], ["Ga", 0.8347, 0.1705, 0.0023], ["N", 0.165, 0.6678, 0.0154], ["N", 0.3395, 0.0005, 0.012], ["N", 0.1669, 0.169, 0.0137], ["N", 0.3331, 0.5015, 0.014], ["N", 0.502, 0.8326, 0.0129], ["N", 0.4982, 0.3343, 0.0145], ["N", 0.6679, 0.6671, 0.0133], ["N", 0.833, 0.0016, 0.0144], ["N", 0.665, 0.1689, 0.0124], ["N", 0.8308, 0.4999, 0.0137], ["N", 0.0004, 0.8362, 0.0136], ["N", 0.0037, 0.3362, 0.0149], ["Ga", 0.1667, 0.6669, 0.0565], ["Ga", 0.3353, 0.0001, 0.0549], ["Ga", 0.1667, 0.1672, 0.0557], ["Ga", 0.3331, 0.4998, 0.0558], ["Ga", 0.5008, 0.834, 0.0551], ["Ga", 0.5001, 0.3337, 0.0559], ["Ga", 0.6668, 0.6669, 0.0554], ["Ga", 0.8332, 0.9997, 0.0559], ["Ga", 0.6655, 0.1667, 0.0549], ["Ga", 0.8323, 0.4998, 0.0557], ["Ga", 1.0, 0.8337, 0.0556], ["Ga", 0.0011, 0.3337, 0.0563], ["N", 0.0, 0.5, 0.0693], ["N", 0.1667, 0.8333, 0.0693], ["N", 0.0, 0.0, 0.0693], ["N", 0.1667, 0.3333, 0.0693], ["N", 0.3333, 0.6667, 0.0693], ["N", 0.3333, 0.1667, 0.0693], ["N", 0.5, 0.5, 0.0693], ["N", 0.6667, 0.8333, 0.0693], ["N", 0.5, 0.0, 0.0693], ["N", 0.6667, 0.3333, 0.0693], ["N", 0.8333, 0.6667, 0.0693], ["N", 0.8333, 0.1667, 0.0693], ["Ga", 0.0, 0.5, 0.1112], ["Ga", 0.1667, 0.8333, 0.1112], ["Ga", 0.0, 0.0, 0.1112], ["Ga", 0.1667, 0.3333, 0.1112], ["Ga", 0.3333, 0.6667, 0.1112], ["Ga", 0.3333, 0.1667, 0.1112], ["Ga", 0.5, 0.5, 0.1112], ["Ga", 0.6667, 0.8333, 0.1112], ["Ga", 0.5, 0.0, 0.1112], ["Ga", 0.6667, 0.3333, 0.1112], ["Ga", 0.8333, 0.6667, 0.1112], ["Ga", 0.8333, 0.1667, 0.1112], ["N", 0.1667, 0.6667, 0.1249], ["N", 0.3333, 1.0, 0.1249], ["N", 0.1667, 0.1667, 0.1249], ["N", 0.3333, 0.5, 0.1249], ["N", 0.5, 0.8333, 0.1249], ["N", 0.5, 0.3333, 0.1249], ["N", 0.6667, 0.6667, 0.1249], ["N", 0.8333, 1.0, 0.1249], ["N", 0.6667, 0.1667, 0.1249], ["N", 0.8333, 0.5, 0.1249], ["N", 0.0, 0.8333, 0.1249], ["N", 1.0, 0.3333, 0.1249], ["Ga", 0.1667, 0.6667, 0.1667], ["Ga", 0.3333, 1.0, 0.1667], ["Ga", 0.1667, 0.1667, 0.1667], ["Ga", 0.3333, 0.5, 0.1667], ["Ga", 0.5, 0.8333, 0.1667], ["Ga", 0.5, 0.3333, 0.1667], ["Ga", 0.6667, 0.6667, 0.1667], ["Ga", 0.8333, 1.0, 0.1667], ["Ga", 0.6667, 0.1667, 0.1667], ["Ga", 0.8333, 0.5, 0.1667], ["Ga", 0.0, 0.8333, 0.1667], ["Ga", 1.0, 0.3333, 0.1667], ["N", 0.0, 0.5, 0.1804], ["N", 0.1667, 0.8333, 0.1804], ["N", 0.0, 0.0, 0.1804], ["N", 0.1667, 0.3333, 0.1804], ["N", 0.3333, 0.6667, 0.1804], ["N", 0.3333, 0.1667, 0.1804], ["N", 0.5, 0.5, 0.1804], ["N", 0.6667, 0.8333, 0.1804], ["N", 0.5, 0.0, 0.1804], ["N", 0.6667, 0.3333, 0.1804], ["N", 0.8333, 0.6667, 0.1804], ["N", 0.8333, 0.1667, 0.1804], ["Ga", 0.0, 0.5, 0.2223], ["Ga", 0.1667, 0.8333, 0.2223], ["Ga", 0.0, 0.0, 0.2223], ["Ga", 0.1667, 0.3333, 0.2223], ["Ga", 0.3333, 0.6667, 0.2223], ["Ga", 0.3333, 0.1667, 0.2223], ["Ga", 0.5, 0.5, 0.2223], ["Ga", 0.6667, 0.8333, 0.2223], ["Ga", 0.5, 0.0, 0.2223], ["Ga", 0.6667, 0.3333, 0.2223], ["Ga", 0.8333, 0.6667, 0.2223], ["Ga", 0.8333, 0.1667, 0.2223], ["N", 0.1667, 0.6667, 0.236], ["N", 0.3333, 1.0, 0.236], ["N", 0.1667, 0.1667, 0.236], ["N", 0.3333, 0.5, 0.236], ["N", 0.5, 0.8333, 0.236], ["N", 0.5, 0.3333, 0.236], ["N", 0.6667, 0.6667, 0.236], ["N", 0.8333, 1.0, 0.236], ["N", 0.6667, 0.1667, 0.236], ["N", 0.8333, 0.5, 0.236], ["N", 0.0, 0.8333, 0.236], ["N", 1.0, 0.3333, 0.236], ["H", 0.3333, 1.0, 0.2578], ["H", 0.1667, 0.1667, 0.2578], ["H", 0.3333, 0.5, 0.2578], ["H", 0.5, 0.8333, 0.2578], ["H", 0.6667, 0.6667, 0.2578], ["H", 0.6667, 0.1667, 0.2578], ["H", 0.8333, 0.5, 0.2578], ["H", 0.0, 0.8333, 0.2578], ["H", 1.0, 0.3333, 0.2578], ["O", 0.3021, 0.1693, 0.7936], ["O", 0.037, 0.6446, 0.9073], ["Hf", 0.3427, 0.3313, 0.7667], ["Hf", 0.1683, 0.6771, 0.6658], ["O", 0.9012, 0.8931, 0.69], ["Hf", 0.1311, 0.9943, 0.7635], ["O", 0.8743, 0.1952, 0.964], ["N", 0.3862, 0.7885, 0.7473], ["N", 0.9714, 0.19, 0.6899], ["O", 0.078, 0.6007, 0.758], ["N", 0.963, 0.327, 0.7386], ["Nb", 0.9607, 0.3547, 0.662], ["O", 0.9265, 0.2949, 0.804], ["O", 0.3755, 0.1719, 0.6409], ["O", 0.0135, 0.6863, 0.6924], ["O", 0.5692, 0.0249, 0.8861], ["N", 0.1294, 0.8169, 0.6416], ["N", 0.4667, 0.4977, 0.6406], ["O", 0.335, 0.1769, 0.8642], ["Hf", 0.9497, 0.1316, 0.8142], ["O", 0.0325, 0.0167, 0.7996], ["N", 0.379, 0.3879, 0.9102], ["O", 0.0291, 0.8919, 0.8563], ["O", 0.4042, 0.4555, 0.8521], ["O", 0.9977, 0.5096, 0.9628], ["Hf", 0.8564, 0.0147, 0.6629], ["O", 0.5456, 0.9792, 0.9581], ["Hf", 0.2713, 0.7715, 0.7848], ["Hf", 0.773, 0.1531, 0.879], ["Nb", 0.2804, 0.3107, 0.8761], ["O", 0.1031, 0.1798, 0.9031], ["O", 0.6087, 0.0656, 0.7486], ["O", 0.1629, 0.3141, 0.7982], ["Hf", 0.8027, 0.8392, 0.7297], ["Nb", 0.6058, 0.427, 0.7255], ["O", 0.2887, 0.3925, 0.6962], ["O", 0.4841, 0.7242, 0.9179], ["O", 0.9847, 0.9702, 0.6394], ["Hf", 0.5428, 0.2113, 0.6618], ["Nb", 0.1331, 0.6506, 0.9426], ["O", 0.5633, 0.1192, 0.6983], ["O", 0.3362, 0.1804, 0.9614], ["O", 0.8744, 0.3563, 0.8776], ["Nb", 0.3173, 0.4919, 0.6605], ["O", 0.4927, 0.5006, 0.7422], ["Hf", 0.0703, 0.5007, 0.8781], ["Hf", 0.5101, 0.8532, 0.663], ["O", 0.9527, 0.8411, 0.7501], ["N", 0.577, 0.3924, 0.6856], ["Hf", 0.9622, 0.0092, 0.8811], ["O", 0.6749, 0.8509, 0.6406], ["Hf", 0.3593, 0.541, 0.9338], ["Nb", 0.601, 0.921, 0.7747], ["Nb", 0.0028, 0.1785, 0.9417], ["O", 0.6983, 0.3195, 0.6368], ["Nb", 0.1078, 0.3026, 0.7171], ["Hf", 0.7696, 0.1493, 0.7175], ["Hf", 0.6269, 0.9129, 0.9293], ["O", 0.8299, 0.3365, 0.691], ["Nb", 0.8773, 0.8372, 0.9384], ["N", 0.8384, 0.0948, 0.912], ["Hf", 0.417, 0.9628, 0.724], ["O", 0.7069, 0.8438, 0.96], ["O", 0.2942, 0.6458, 0.9624], ["O", 0.4724, 0.2715, 0.7458], ["O", 0.5175, 0.0106, 0.6404], ["N", 0.9923, 0.0165, 0.959], ["O", 0.6331, 0.3575, 0.9608], ["O", 0.1669, 0.3387, 0.9587], ["N", 0.1151, 0.4905, 0.6907], ["O", 0.3484, 0.8358, 0.6885], ["O", 0.767, 0.9973, 0.7964], ["Hf", 0.9694, 0.5141, 0.7216], ["O", 0.8274, 0.0264, 0.7374], ["O", 0.246, 0.4624, 0.7495], ["O", 0.2588, 0.9739, 0.7365], ["O", 0.8634, 0.1748, 0.6381], ["O", 0.4845, 0.6631, 0.6882], ["O", 0.6859, 0.9723, 0.6888], ["O", 0.7751, 0.8428, 0.9061], ["O", 0.844, 0.0603, 0.8531], ["O", 0.1562, 0.3574, 0.6399], ["O", 0.1833, 0.8913, 0.7947], ["O", 0.1574, 0.8055, 0.9622], ["O", 0.1599, 0.1886, 0.7431], ["O", 0.4303, 0.4883, 0.7963], ["Hf", 0.0697, 0.4282, 0.7773], ["Nb", 0.9755, 0.7972, 0.6629], ["N", 0.2245, 0.5874, 0.806], ["O", 0.1032, 0.1464, 0.8478], ["O", 0.1826, 0.5262, 0.9142], ["O", 0.165, 0.4064, 0.8594], ["N", 0.0132, 0.5123, 0.6396], ["Nb", 0.473, 0.3158, 0.9398], ["Hf", 0.4242, 0.6334, 0.7314], ["Hf", 0.198, 0.0434, 0.8271], ["O", 0.0174, 0.8814, 0.9092], ["O", 0.7821, 0.4618, 0.7376], ["O", 0.705, 0.6423, 0.7099], ["O", 0.6123, 0.767, 0.7518], ["N", 0.2784, 0.9096, 0.906], ["N", 0.3349, 0.6734, 0.6426], ["Hf", 0.6342, 0.5855, 0.6696], ["O", 0.8409, 0.6834, 0.9599], ["O", 0.2836, 0.9417, 0.8519], ["O", 0.476, 0.49, 0.9611], ["Nb", 0.408, 0.0512, 0.8845], ["Nb", 0.1186, 0.8127, 0.8795], ["Nb", 0.2921, 0.4729, 0.8207], ["N", 0.8133, 0.6641, 0.6437], ["N", 0.4679, 0.8818, 0.8012], ["O", 0.4963, 0.2127, 0.9096], ["O", 0.1072, 0.6676, 0.856]]}, "structure_after_r2scan": {"lattice_angstrom": [[9.567, 5.524, 0.0], [-9.567, 5.524, 0.0], [0.0, 0.0, 46.731]], "sites_fractional": [["Ga", 0.0021, 0.5035, 0.5996], ["Ga", 0.1652, 0.8326, 0.6014], ["Ga", 0.002, 0.9958, 0.5998], ["Ga", 0.1649, 0.3338, 0.5996], ["Ga", 0.3335, 0.6666, 0.6012], ["Ga", 0.3389, 0.1672, 0.6029], ["Ga", 0.4975, 0.498, 0.6003], ["Ga", 0.6686, 0.8333, 0.6], ["Ga", 0.5015, 0.0011, 0.6002], ["Ga", 0.6715, 0.3335, 0.599], ["Ga", 0.8306, 0.6632, 0.6017], ["Ga", 0.8346, 0.1672, 0.5985], ["N", 0.17, 0.6696, 0.5864], ["N", 0.3329, 0.9988, 0.5874], ["N", 0.1698, 0.1668, 0.5884], ["N", 0.3319, 0.4997, 0.5863], ["N", 0.5013, 0.8331, 0.5871], ["N", 0.5023, 0.334, 0.5868], ["N", 0.6657, 0.6655, 0.5871], ["N", 0.836, 0.9996, 0.5865], ["N", 0.6677, 0.1641, 0.5856], ["N", 0.8354, 0.5025, 0.5862], ["N", 0.9976, 0.8289, 0.5864], ["N", 0.0003, 0.3346, 0.5858], ["Ga", 0.1676, 0.6676, 0.545], ["Ga", 0.3329, 0.9997, 0.5455], ["Ga", 0.1678, 0.1668, 0.5456], ["Ga", 0.3333, 0.5005, 0.5449], ["Ga", 0.4998, 0.8332, 0.5452], ["Ga", 0.4999, 0.3332, 0.5452], ["Ga", 0.6668, 0.6664, 0.5452], ["Ga", 0.8337, 0.9997, 0.5448], ["Ga", 0.6665, 0.166, 0.5444], ["Ga", 0.8338, 0.501, 0.5448], ["Ga", 0.9996, 0.832, 0.545], ["Ga", 0.0003, 0.334, 0.5444], ["N", 0.0, 0.5, 0.5311], ["N", 0.1667, 0.8333, 0.5311], ["N", 0.0, 0.0, 0.5311], ["N", 0.1667, 0.3333, 0.5311], ["N", 0.3333, 0.6667, 0.5311], ["N", 0.3333, 0.1667, 0.5311], ["N", 0.5, 0.5, 0.5311], ["N", 0.6667, 0.8333, 0.5311], ["N", 0.5, 0.0, 0.5311], ["N", 0.6667, 0.3333, 0.5311], ["N", 0.8333, 0.6667, 0.5311], ["N", 0.8333, 0.1667, 0.5311], ["Ga", 0.0, 0.5, 0.4893], ["Ga", 0.1667, 0.8333, 0.4893], ["Ga", 0.0, 0.0, 0.4893], ["Ga", 0.1667, 0.3333, 0.4893], ["Ga", 0.3333, 0.6667, 0.4893], ["Ga", 0.3333, 0.1667, 0.4893], ["Ga", 0.5, 0.5, 0.4893], ["Ga", 0.6667, 0.8333, 0.4893], ["Ga", 0.5, 0.0, 0.4893], ["Ga", 0.6667, 0.3333, 0.4893], ["Ga", 0.8333, 0.6667, 0.4893], ["Ga", 0.8333, 0.1667, 0.4893], ["N", 0.1667, 0.6667, 0.4756], ["N", 0.3333, 1.0, 0.4756], ["N", 0.1667, 0.1667, 0.4756], ["N", 0.3333, 0.5, 0.4756], ["N", 0.5, 0.8333, 0.4756], ["N", 0.5, 0.3333, 0.4756], ["N", 0.6667, 0.6667, 0.4756], ["N", 0.8333, 1.0, 0.4756], ["N", 0.6667, 0.1667, 0.4756], ["N", 0.8333, 0.5, 0.4756], ["N", 0.0, 0.8333, 0.4756], ["N", 1.0, 0.3333, 0.4756], ["Ga", 0.1667, 0.6667, 0.4337], ["Ga", 0.3333, 1.0, 0.4337], ["Ga", 0.1667, 0.1667, 0.4337], ["Ga", 0.3333, 0.5, 0.4337], ["Ga", 0.5, 0.8333, 0.4337], ["Ga", 0.5, 0.3333, 0.4337], ["Ga", 0.6667, 0.6667, 0.4337], ["Ga", 0.8333, 1.0, 0.4337], ["Ga", 0.6667, 0.1667, 0.4337], ["Ga", 0.8333, 0.5, 0.4337], ["Ga", 0.0, 0.8333, 0.4337], ["Ga", 1.0, 0.3333, 0.4337], ["N", 0.0, 0.5, 0.42], ["N", 0.1667, 0.8333, 0.42], ["N", 0.0, 0.0, 0.42], ["N", 0.1667, 0.3333, 0.42], ["N", 0.3333, 0.6667, 0.42], ["N", 0.3333, 0.1667, 0.42], ["N", 0.5, 0.5, 0.42], ["N", 0.6667, 0.8333, 0.42], ["N", 0.5, 0.0, 0.42], ["N", 0.6667, 0.3333, 0.42], ["N", 0.8333, 0.6667, 0.42], ["N", 0.8333, 0.1667, 0.42], ["Ga", 0.0, 0.5, 0.3781], ["Ga", 0.1667, 0.8333, 0.3781], ["Ga", 0.0, 0.0, 0.3781], ["Ga", 0.1667, 0.3333, 0.3781], ["Ga", 0.3333, 0.6667, 0.3781], ["Ga", 0.3333, 0.1667, 0.3781], ["Ga", 0.5, 0.5, 0.3781], ["Ga", 0.6667, 0.8333, 0.3781], ["Ga", 0.5, 0.0, 0.3781], ["Ga", 0.6667, 0.3333, 0.3781], ["Ga", 0.8333, 0.6667, 0.3781], ["Ga", 0.8333, 0.1667, 0.3781], ["N", 0.1667, 0.6667, 0.3644], ["N", 0.3333, 1.0, 0.3644], ["N", 0.1667, 0.1667, 0.3644], ["N", 0.3333, 0.5, 0.3644], ["N", 0.5, 0.8333, 0.3644], ["N", 0.5, 0.3333, 0.3644], ["N", 0.6667, 0.6667, 0.3644], ["N", 0.8333, 1.0, 0.3644], ["N", 0.6667, 0.1667, 0.3644], ["N", 0.8333, 0.5, 0.3644], ["N", 0.0, 0.8333, 0.3644], ["N", 1.0, 0.3333, 0.3644], ["H", 0.3333, 1.0, 0.3426], ["H", 0.1667, 0.1667, 0.3426], ["H", 0.3333, 0.5, 0.3426], ["H", 0.5, 0.8333, 0.3426], ["H", 0.6667, 0.6667, 0.3426], ["H", 0.6667, 0.1667, 0.3426], ["H", 0.8333, 0.5, 0.3426], ["H", 0.0, 0.8333, 0.3426], ["H", 1.0, 0.3333, 0.3426], ["Ga", 0.9974, 0.4988, 0.0026], ["Ga", 0.1662, 0.8334, 0.0011], ["Ga", 0.9985, 0.0024, 0.0001], ["Ga", 0.1671, 0.3362, 0.9996], ["Ga", 0.3291, 0.6664, 0.0015], ["Ga", 0.332, 0.1658, 0.0013], ["Ga", 0.4984, 0.4998, 0.0005], ["Ga", 0.6691, 0.8338, 0.9994], ["Ga", 0.5057, 0.9971, 0.9956], ["Ga", 0.6626, 0.3355, 0.999], ["Ga", 0.833, 0.666, 0.0], ["Ga", 0.8337, 0.1693, 0.002], ["N", 0.1641, 0.6669, 0.0154], ["N", 0.3383, 0.9995, 0.0121], ["N", 0.1654, 0.1679, 0.0136], ["N", 0.3319, 0.5004, 0.014], ["N", 0.5008, 0.8315, 0.0129], ["N", 0.4972, 0.3335, 0.0146], ["N", 0.6665, 0.6661, 0.0134], ["N", 0.8318, 0.0004, 0.0144], ["N", 0.6642, 0.1683, 0.0123], ["N", 0.8299, 0.4993, 0.0137], ["N", 0.9995, 0.8357, 0.0135], ["N", 0.0025, 0.3358, 0.0149], ["Ga", 0.1666, 0.6668, 0.0564], ["Ga", 0.3352, 0.9999, 0.0547], ["Ga", 0.1663, 0.167, 0.0555], ["Ga", 0.333, 0.4997, 0.0556], ["Ga", 0.5006, 0.8338, 0.0549], ["Ga", 0.5, 0.3337, 0.0558], ["Ga", 0.6665, 0.6668, 0.0553], ["Ga", 0.8331, 0.9996, 0.0557], ["Ga", 0.6653, 0.1666, 0.0547], ["Ga", 0.8322, 0.4997, 0.0556], ["Ga", 0.9999, 0.8338, 0.0554], ["Ga", 0.001, 0.3337, 0.0561], ["N", 0.0, 0.5, 0.0693], ["N", 0.1667, 0.8333, 0.0693], ["N", 0.0, 0.0, 0.0693], ["N", 0.1667, 0.3333, 0.0693], ["N", 0.3333, 0.6667, 0.0693], ["N", 0.3333, 0.1667, 0.0693], ["N", 0.5, 0.5, 0.0693], ["N", 0.6667, 0.8333, 0.0693], ["N", 0.5, 0.0, 0.0693], ["N", 0.6667, 0.3333, 0.0693], ["N", 0.8333, 0.6667, 0.0693], ["N", 0.8333, 0.1667, 0.0693], ["Ga", 0.0, 0.5, 0.1112], ["Ga", 0.1667, 0.8333, 0.1112], ["Ga", 0.0, 0.0, 0.1112], ["Ga", 0.1667, 0.3333, 0.1112], ["Ga", 0.3333, 0.6667, 0.1112], ["Ga", 0.3333, 0.1667, 0.1112], ["Ga", 0.5, 0.5, 0.1112], ["Ga", 0.6667, 0.8333, 0.1112], ["Ga", 0.5, 0.0, 0.1112], ["Ga", 0.6667, 0.3333, 0.1112], ["Ga", 0.8333, 0.6667, 0.1112], ["Ga", 0.8333, 0.1667, 0.1112], ["N", 0.1667, 0.6667, 0.1249], ["N", 0.3333, 1.0, 0.1249], ["N", 0.1667, 0.1667, 0.1249], ["N", 0.3333, 0.5, 0.1249], ["N", 0.5, 0.8333, 0.1249], ["N", 0.5, 0.3333, 0.1249], ["N", 0.6667, 0.6667, 0.1249], ["N", 0.8333, 1.0, 0.1249], ["N", 0.6667, 0.1667, 0.1249], ["N", 0.8333, 0.5, 0.1249], ["N", 0.0, 0.8333, 0.1249], ["N", 1.0, 0.3333, 0.1249], ["Ga", 0.1667, 0.6667, 0.1667], ["Ga", 0.3333, 1.0, 0.1667], ["Ga", 0.1667, 0.1667, 0.1667], ["Ga", 0.3333, 0.5, 0.1667], ["Ga", 0.5, 0.8333, 0.1667], ["Ga", 0.5, 0.3333, 0.1667], ["Ga", 0.6667, 0.6667, 0.1667], ["Ga", 0.8333, 1.0, 0.1667], ["Ga", 0.6667, 0.1667, 0.1667], ["Ga", 0.8333, 0.5, 0.1667], ["Ga", 0.0, 0.8333, 0.1667], ["Ga", 1.0, 0.3333, 0.1667], ["N", 0.0, 0.5, 0.1804], ["N", 0.1667, 0.8333, 0.1804], ["N", 0.0, 0.0, 0.1804], ["N", 0.1667, 0.3333, 0.1804], ["N", 0.3333, 0.6667, 0.1804], ["N", 0.3333, 0.1667, 0.1804], ["N", 0.5, 0.5, 0.1804], ["N", 0.6667, 0.8333, 0.1804], ["N", 0.5, 0.0, 0.1804], ["N", 0.6667, 0.3333, 0.1804], ["N", 0.8333, 0.6667, 0.1804], ["N", 0.8333, 0.1667, 0.1804], ["Ga", 0.0, 0.5, 0.2223], ["Ga", 0.1667, 0.8333, 0.2223], ["Ga", 0.0, 0.0, 0.2223], ["Ga", 0.1667, 0.3333, 0.2223], ["Ga", 0.3333, 0.6667, 0.2223], ["Ga", 0.3333, 0.1667, 0.2223], ["Ga", 0.5, 0.5, 0.2223], ["Ga", 0.6667, 0.8333, 0.2223], ["Ga", 0.5, 0.0, 0.2223], ["Ga", 0.6667, 0.3333, 0.2223], ["Ga", 0.8333, 0.6667, 0.2223], ["Ga", 0.8333, 0.1667, 0.2223], ["N", 0.1667, 0.6667, 0.236], ["N", 0.3333, 1.0, 0.236], ["N", 0.1667, 0.1667, 0.236], ["N", 0.3333, 0.5, 0.236], ["N", 0.5, 0.8333, 0.236], ["N", 0.5, 0.3333, 0.236], ["N", 0.6667, 0.6667, 0.236], ["N", 0.8333, 1.0, 0.236], ["N", 0.6667, 0.1667, 0.236], ["N", 0.8333, 0.5, 0.236], ["N", 0.0, 0.8333, 0.236], ["N", 1.0, 0.3333, 0.236], ["H", 0.3333, 1.0, 0.2578], ["H", 0.1667, 0.1667, 0.2578], ["H", 0.3333, 0.5, 0.2578], ["H", 0.5, 0.8333, 0.2578], ["H", 0.6667, 0.6667, 0.2578], ["H", 0.6667, 0.1667, 0.2578], ["H", 0.8333, 0.5, 0.2578], ["H", 0.0, 0.8333, 0.2578], ["H", 1.0, 0.3333, 0.2578], ["O", 0.303, 0.1653, 0.7949], ["O", 0.0295, 0.636, 0.9073], ["Hf", 0.3451, 0.3273, 0.7678], ["Hf", 0.1721, 0.6749, 0.6657], ["O", 0.8993, 0.8848, 0.6899], ["Hf", 0.132, 0.9912, 0.7651], ["O", 0.8718, 0.1898, 0.9639], ["N", 0.3957, 0.7817, 0.7464], ["N", 0.9797, 0.1843, 0.6898], ["O", 0.08, 0.5969, 0.7569], ["N", 0.9685, 0.321, 0.7382], ["Nb", 0.9714, 0.3522, 0.6621], ["O", 0.9272, 0.2928, 0.8034], ["O", 0.3739, 0.1684, 0.641], ["O", 0.0141, 0.6803, 0.6923], ["O", 0.5655, 0.0113, 0.8893], ["N", 0.1311, 0.8142, 0.6417], ["N", 0.471, 0.4968, 0.6408], ["O", 0.3319, 0.1672, 0.8655], ["Hf", 0.9472, 0.1289, 0.8142], ["O", 0.0327, 0.0152, 0.8001], ["N", 0.3745, 0.3805, 0.9108], ["O", 0.0261, 0.8881, 0.8564], ["O", 0.4032, 0.4479, 0.8527], ["O", 0.9957, 0.5073, 0.9628], ["Hf", 0.8599, 0.0114, 0.6631], ["O", 0.5422, 0.9745, 0.9582], ["Hf", 0.2703, 0.7746, 0.7824], ["Hf", 0.767, 0.1475, 0.8788], ["Nb", 0.2792, 0.3044, 0.8757], ["O", 0.1005, 0.1707, 0.9038], ["O", 0.6128, 0.0603, 0.7484], ["O", 0.1635, 0.3129, 0.7983], ["Hf", 0.8051, 0.833, 0.7301], ["Nb", 0.6054, 0.4162, 0.7259], ["O", 0.2975, 0.392, 0.6966], ["O", 0.4795, 0.7189, 0.9181], ["O", 0.9856, 0.9658, 0.6393], ["Hf", 0.5405, 0.2066, 0.6621], ["Nb", 0.1303, 0.6476, 0.9421], ["O", 0.5636, 0.1142, 0.6982], ["O", 0.3323, 0.1772, 0.9616], ["O", 0.8697, 0.3498, 0.8768], ["Nb", 0.3234, 0.4915, 0.6611], ["O", 0.5, 0.4942, 0.7441], ["Hf", 0.0647, 0.4943, 0.878], ["Hf", 0.5136, 0.8533, 0.6634], ["O", 0.9576, 0.8391, 0.7502], ["N", 0.5783, 0.3877, 0.6858], ["Hf", 0.9585, 0.0051, 0.881], ["O", 0.6758, 0.8503, 0.6402], ["Hf", 0.3547, 0.5344, 0.9338], ["Nb", 0.5993, 0.913, 0.7745], ["Nb", 0.0018, 0.1768, 0.9412], ["O", 0.6935, 0.3163, 0.6369], ["Nb", 0.113, 0.2982, 0.7173], ["Hf", 0.7737, 0.1451, 0.718], ["Hf", 0.6219, 0.909, 0.9286], ["O", 0.8373, 0.3318, 0.6905], ["Nb", 0.871, 0.8331, 0.9386], ["N", 0.8418, 0.0997, 0.9116], ["Hf", 0.4218, 0.9561, 0.7248], ["O", 0.702, 0.8393, 0.96], ["O", 0.2915, 0.6422, 0.9624], ["O", 0.4672, 0.2595, 0.7454], ["O", 0.5182, 0.0069, 0.6401], ["N", 0.9887, 0.0115, 0.9586], ["O", 0.6305, 0.3548, 0.9608], ["O", 0.1643, 0.3371, 0.959], ["N", 0.123, 0.4891, 0.6907], ["O", 0.3499, 0.8328, 0.6886], ["O", 0.767, 0.9944, 0.7961], ["Hf", 0.9704, 0.5083, 0.7208], ["O", 0.8307, 0.0202, 0.7371], ["O", 0.2514, 0.4565, 0.7496], ["O", 0.2634, 0.9437, 0.7444], ["O", 0.8682, 0.1723, 0.6381], ["O", 0.4902, 0.6611, 0.6885], ["O", 0.69, 0.9706, 0.6889], ["O", 0.7692, 0.8443, 0.9064], ["O", 0.8404, 0.0565, 0.8532], ["O", 0.1626, 0.3571, 0.6398], ["O", 0.1767, 0.8857, 0.7978], ["O", 0.1552, 0.8014, 0.9623], ["O", 0.1661, 0.1814, 0.7433], ["O", 0.431, 0.4842, 0.7975], ["Hf", 0.0726, 0.4262, 0.777], ["Nb", 0.9758, 0.7915, 0.6629], ["N", 0.2307, 0.5894, 0.8046], ["O", 0.1016, 0.1445, 0.8485], ["O", 0.1778, 0.5203, 0.9143], ["O", 0.164, 0.4062, 0.8591], ["N", 0.0166, 0.5079, 0.6397], ["Nb", 0.4694, 0.3103, 0.9396], ["Hf", 0.4321, 0.6257, 0.7318], ["Hf", 0.1972, 0.0378, 0.8279], ["O", 0.007, 0.8706, 0.9089], ["O", 0.7815, 0.4457, 0.7372], ["O", 0.7062, 0.6335, 0.7107], ["O", 0.6184, 0.7599, 0.7527], ["N", 0.2695, 0.8961, 0.9074], ["N", 0.3383, 0.6726, 0.6426], ["Hf", 0.6373, 0.5813, 0.6702], ["O", 0.8379, 0.6802, 0.9602], ["O", 0.2807, 0.9334, 0.8534], ["O", 0.4726, 0.4871, 0.9612], ["Nb", 0.4018, 0.0372, 0.8862], ["Nb", 0.1122, 0.8051, 0.8795], ["Nb", 0.2912, 0.4728, 0.8208], ["N", 0.8139, 0.6598, 0.6434], ["N", 0.4638, 0.8823, 0.8001], ["O", 0.4897, 0.2022, 0.9105], ["O", 0.1001, 0.6605, 0.8559]]}, "definitions": "The barrier for holes is the channel's valence edge less the insulator's, and that for electrons is the insulator's conduction edge less the channel's. By our own rule, the glass's valence edge passes over one filled level for every 20 anions, which in oxides usually puts it 0.2 to 0.7 eV under the highest, and with nitrogen can put it further. Its conduction edge passes over up to as many empty levels that are spread over fewer than ten atoms.", "run_times": ["r²SCAN and HSE06 on the channel's crystal (4 atoms): 11 s on 16 vCPUs (Intel Xeon).", "melt, quench and vibrations of the glass with PET-MAD, 6 runs (105 atoms): 1,153 to 2,369 s each on 4 vCPUs (AMD EPYC, Intel Xeon).", "r²SCAN relaxation of the glass in the DFT code, 6 runs (105 atoms): 283 to 1,343 s each on 16 vCPUs (AMD EPYC, Intel Xeon).", "levels of the glass in the DFT code, once with HSE06 and twice with dielectric-dependent PBE0, 6 runs (105 atoms): 607 to 931 s each on 16 vCPUs (Intel Xeon).", "melt and quench of the insulator on the channel with PET-MAD, 10 runs (281 atoms): 701 to 1,917 s each on 16 vCPUs (AMD EPYC, Intel Xeon).", "r²SCAN relaxation of the stack in the DFT code, 10 runs (371 atoms): 555 to 1,282 s each on 16 vCPUs (AMD EPYC, Intel Xeon)."]}